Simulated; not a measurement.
{"series": "Core levels after adsorption of CF3 on the metals, nitrides and oxides that meet in selective deposition", "what_changes": "the surface", "about": "These values are gathered from the members' own records, and the series may have further members that aren't given here. A pair of members is compared in the methods that have both. The methods disagree on it if two put it in opposite orders, each by more than any stated margin, and it's otherwise too close to tell if one is within that margin. Signs are counted likewise. A percentage is null where the mean size is within the margin. Agreement between methods doesn't show that they're right.", "quantities": [{"quantity": "C 1s binding energy from the Fermi level, in eV", "methods_and_checks": ["Plane-wave PAW DFT in VASP 6.6.1, as the difference of total energies with and without a core hole, corrected on a surface for the hole's periodic images. Each functional takes the same structure, which r²SCAN+rVV10 in our DFT code relaxed, mostly from a learned potential's proposal. Each element's binding energies are tied to one measured line, so the functionals' agreement on their size shows little, and it's their changes between members that test them. The runs have a frozen core, and on our test molecules r²SCAN's 2p shifts of Al, Si, P and S were on average 6 to 7% larger than all-electron PySCF's, by up to 0.6 eV, and some metals' were off by as large a share or more. A small shift whose initial- and final-state parts nearly cancel can be off by a larger one. A member with unlike atoms of an element gives the sort that its note names. Unless the quantity names an element, that atom can be of another element from one member to the next, as the one that binds comes first. Outside metals each face has its own zero, its vacuum level, so a change of binding energy between faces includes that of their potentials, and spectra wouldn't show it as it stands. Members can differ in their site and coverage, and their own records have the known errors."], "members": [{"member": "bare Cu(111)", "note": "1s of C in CF3, bonded to 3 F, and to Cu of the surface; its sort is unchecked against measurements", "r²SCAN": 289.05, "RPBE": 288.93, "PBEsol": 289.04}, {"member": "bare Ru(0001)", "note": "1s of C in CF3, bonded to 3 F, and to Ru of the surface; its sort is unchecked against measurements", "r²SCAN": 289.49, "RPBE": 289.33, "PBEsol": 289.44}, {"member": "Ru(0001), with a quarter layer of O in hcp hollows (2×2)", "note": "1s of C in CF3, bonded to 3 F, and to Ru of the surface; its sort is unchecked against measurements", "r²SCAN": 288.96, "RPBE": 288.85, "PBEsol": 288.97}, {"member": "bare Mo(110)", "note": "1s of C in CF3, bonded to 3 F, and to Mo of the surface; its sort is unchecked against measurements", "r²SCAN": 289.75, "RPBE": 289.54, "PBEsol": 289.67}, {"member": "bare TiN(100)", "note": "1s of C in CF3, bonded to 3 F, and to Ti of the surface; its sort is unchecked against measurements", "r²SCAN": 289.63, "RPBE": 289.36, "PBEsol": 289.48}], "agreement": {"margin": 0.1, "all methods": {"on_each_member's_sign": {"agree": 5, "disagree": 0}, "on_each_pair's_order": {"agree": 8, "disagree": 0, "too_close_to_tell": 2}}, "RPBE against r²SCAN": {"on_each_member's_sign": {"agree": 5, "disagree": 0}, "on_each_pair's_order": {"agree": 8, "disagree": 0, "too_close_to_tell": 2}, "mean_difference": -0.174, "mean_absolute_difference_as_percent_of_the_mean_size": 0.1, "mean_absolute_difference_in_changes_between_members_as_percent_of_their_mean_size": 19.0}, "PBEsol against r²SCAN": {"on_each_member's_sign": {"agree": 5, "disagree": 0}, "on_each_pair's_order": {"agree": 8, "disagree": 0, "too_close_to_tell": 2}, "mean_difference": -0.056, "mean_absolute_difference_as_percent_of_the_mean_size": 0.0, "mean_absolute_difference_in_changes_between_members_as_percent_of_their_mean_size": 18.1}}}, {"quantity": "F 1s binding energy from the Fermi level, in eV", "methods_and_checks": ["Plane-wave PAW DFT in VASP 6.6.1, as the difference of total energies with and without a core hole, corrected on a surface for the hole's periodic images. Each functional takes the same structure, which r²SCAN+rVV10 in our DFT code relaxed, mostly from a learned potential's proposal. Each element's binding energies are tied to one measured line, so the functionals' agreement on their size shows little, and it's their changes between members that test them. The runs have a frozen core, and on our test molecules r²SCAN's 2p shifts of Al, Si, P and S were on average 6 to 7% larger than all-electron PySCF's, by up to 0.6 eV, and some metals' were off by as large a share or more. A small shift whose initial- and final-state parts nearly cancel can be off by a larger one. A member with unlike atoms of an element gives the sort that its note names. Unless the quantity names an element, that atom can be of another element from one member to the next, as the one that binds comes first. Outside metals each face has its own zero, its vacuum level, so a change of binding energy between faces includes that of their potentials, and spectra wouldn't show it as it stands. Members can differ in their site and coverage, and their own records have the known errors."], "members": [{"member": "bare Cu(111)", "note": "1s of F in CF3, bonded to C; its sort is unchecked against measurements", "r²SCAN": 685.86, "RPBE": 685.87, "PBEsol": 685.88}, {"member": "bare Ru(0001)", "note": "1s of F in CF3, bonded to C; its sort is unchecked against measurements", "r²SCAN": 685.86, "RPBE": 685.78, "PBEsol": 685.82}, {"member": "Ru(0001), with a quarter layer of O in hcp hollows (2×2)", "note": "1s of F in CF3, bonded to C; its sort is unchecked against measurements", "r²SCAN": 685.55, "RPBE": 685.55, "PBEsol": 685.58}, {"member": "bare Mo(110)", "note": "1s of F in CF3, bonded to C, and to Mo of the surface; its sort is unchecked against measurements", "r²SCAN": 686.36, "RPBE": 686.27, "PBEsol": 686.34}, {"member": "bare TiN(100)", "note": "1s of F in CF3, bonded to C, and to Ti of the surface; its sort is unchecked against measurements", "r²SCAN": 686.36, "RPBE": 686.19, "PBEsol": 686.24}], "agreement": {"margin": 0.1, "all methods": {"on_each_member's_sign": {"agree": 5, "disagree": 0}, "on_each_pair's_order": {"agree": 8, "disagree": 0, "too_close_to_tell": 2}}, "RPBE against r²SCAN": {"on_each_member's_sign": {"agree": 5, "disagree": 0}, "on_each_pair's_order": {"agree": 8, "disagree": 0, "too_close_to_tell": 2}, "mean_difference": -0.066, "mean_absolute_difference_as_percent_of_the_mean_size": 0.0, "mean_absolute_difference_in_changes_between_members_as_percent_of_their_mean_size": 21.2}, "PBEsol against r²SCAN": {"on_each_member's_sign": {"agree": 5, "disagree": 0}, "on_each_pair's_order": {"agree": 8, "disagree": 0, "too_close_to_tell": 2}, "mean_difference": -0.026, "mean_absolute_difference_as_percent_of_the_mean_size": 0.0, "mean_absolute_difference_in_changes_between_members_as_percent_of_their_mean_size": 17.0}}}, {"quantity": "shift from the substrate's own line, of a surface atom that the species has changed, in eV", "methods_and_checks": ["Plane-wave PAW DFT in VASP 6.6.1, as the difference of total energies with and without a core hole, corrected on a surface for the hole's periodic images. Each functional takes the same structure, which r²SCAN+rVV10 in our DFT code relaxed, mostly from a learned potential's proposal. Each element's binding energies are tied to one measured line, so the functionals' agreement on their size shows little, and it's their changes between members that test them. The runs have a frozen core, and on our test molecules r²SCAN's 2p shifts of Al, Si, P and S were on average 6 to 7% larger than all-electron PySCF's, by up to 0.6 eV, and some metals' were off by as large a share or more. A small shift whose initial- and final-state parts nearly cancel can be off by a larger one. A member with unlike atoms of an element gives the sort that its note names. Unless the quantity names an element, that atom can be of another element from one member to the next, as the one that binds comes first. Outside metals each face has its own zero, its vacuum level, so a change of binding energy between faces includes that of their potentials, and spectra wouldn't show it as it stands. Members can differ in their site and coverage, and their own records have the known errors."], "members": [{"member": "bare Cu(111)", "note": "2p3/2 of surface Cu bonded to 9 Cu, and to C of the species; its sort is unchecked against measurements", "r²SCAN": 0.15, "RPBE": 0.15, "PBEsol": 0.17}, {"member": "bare Ru(0001)", "note": "3d5/2 of surface Ru bonded to 9 Ru, and to C of the species; its sort is unchecked against measurements", "r²SCAN": -0.24, "RPBE": -0.24, "PBEsol": -0.23}, {"member": "Ru(0001), with a quarter layer of O in hcp hollows (2×2)", "note": "3d5/2 of surface Ru bonded to 9 Ru, and to C of the species; its sort is unchecked against measurements", "r²SCAN": -0.41, "RPBE": -0.39, "PBEsol": -0.38}, {"member": "bare Mo(110)", "note": "3d5/2 of surface Mo bonded to 10 Mo, and to C of the species; its sort is unchecked against measurements", "r²SCAN": -0.25, "RPBE": -0.27, "PBEsol": -0.27}, {"member": "bare TiN(100)", "note": "2p3/2 of surface Ti bonded to 5 N, and to F of the species; its sort is unchecked against measurements", "r²SCAN": 0.25, "RPBE": 0.21, "PBEsol": 0.21}], "agreement": {"margin": 0.1, "all methods": {"on_each_member's_sign": {"agree": 5, "disagree": 0}, "on_each_pair's_order": {"agree": 8, "disagree": 0, "too_close_to_tell": 2}}, "RPBE against r²SCAN": {"on_each_member's_sign": {"agree": 5, "disagree": 0}, "on_each_pair's_order": {"agree": 8, "disagree": 0, "too_close_to_tell": 2}, "mean_difference": -0.008, "mean_absolute_difference_as_percent_of_the_mean_size": 6.2, "mean_absolute_difference_in_changes_between_members_as_percent_of_their_mean_size": 8.1}, "PBEsol against r²SCAN": {"on_each_member's_sign": {"agree": 5, "disagree": 0}, "on_each_pair's_order": {"agree": 8, "disagree": 0, "too_close_to_tell": 2}, "mean_difference": 0.0, "mean_absolute_difference_as_percent_of_the_mean_size": 9.2, "mean_absolute_difference_in_changes_between_members_as_percent_of_their_mean_size": 10.5}}}]}